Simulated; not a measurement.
{"formula": "CuV2O6", "space_group": "C2/m", "property": "surface energy and band edges", "of": {"face": "(1 1 1)", "termination": "O, with 2 O at 0.10 Å beneath it as cut"}, "method": {"name": "r²SCAN on a slab, with HSE06 for the band edges that are marked so", "program": "dft", "known_error": "Magnets with a gap are untested, and on ten faces of other crystals ionisation energies were on average 0.8 eV too low in r²SCAN and 0.4 eV off in HSE06, and up to 1.7 and 1.1 too low."}, "notes": ["The slab was started in the crystal's magnetic order, and no other was tried at the face.", "The moments are sizes, for each element's outermost atoms, however deep those lie. Each is within a sphere whose radius is about 0.4 of its atom's shortest bond, so a change in that bond at the face changes the value by that alone.", "The cut breaks 5.5 Cu–O (2.22 Å) and 5.5 V–O (1.85 Å) bonds per nm², for the two new faces together.", "The slab's atoms weren't shaken in DFT, so any distortion that orders the orbitals at the face may have been missed. In our tests with a U on six faces whose ions have a choice of orbitals, shaking lowered two surface energies, by 12 and 23%.", "The slab is bare and stoichiometric. A learned potential (PET-OMat) chose its cut and starting positions, from which r²SCAN relaxed it, with its middle held. A reconstruction may have been missed.", "The remaining notes are on the crystal's structure and ground state.", "r²SCAN can choose the wrong magnetic order, or give one to a crystal that really has none."], "caution": "Some of these results are doubtful; see the notes after them.", "values": {"surface_energy_J_per_m2": 0.48, "ionisation_energy_eV": 7.48, "electron_affinity_eV": 6.25, "ionisation_energy_hse06_eV": 8.66, "electron_affinity_hse06_eV": 5.35, "gap_at_face_eV": 1.22, "tensile_surface_stress_averaged_over_directions_N_per_m": 1.6, "outer_atoms_move_out_from_slab_middle_A": {"O": 0.76}, "moment_within_spheres_of_topmost_atoms_μB": {"Cu": 0.65}, "their_moment_within_spheres_in_the_crystal_μB": {"Cu": 0.66}}, "structure": {"cell": {"a": 9.199, "b": 3.502, "c": 6.507, "beta": 109.02}, "sites": [["Cu", "2a", 0, 0, 0], ["V", "4i", 0.1986, 0, 0.6646], ["O", "4i", 0.0372, 0, 0.7337], ["O", "4i", 0.3033, 0, 0.4278], ["O", "4i", 0.3464, 0, 0.892]], "relaxed_in": "r²SCAN", "starting_structure": "a calculated one from the Open Quantum Materials Database", "slab": {"atoms": 126, "thickness_A": 19.2, "surface_cell": {"a": 9.28, "b": 8.46, "gamma": 112.8}}}, "ground_state": {"method": "r²SCAN", "program": "dft", "energy_above_hull_meV_per_atom": 8, "magnetic_order": "antiferromagnetic"}, "notes_on_the_results": {"notes": ["Relaxing moves O atoms by up to 1.3 Å, so the values are of a face that has rearranged, and may no longer end as it was cut.", "The remaining notes are on the crystal's structure and ground state.", "The crystal lies 8 meV per atom above another structure of this formula, one from the Materials Project in space group P-1.", "Without a U, the gap in r²SCAN of a compound with moments on an open d shell can be several times too narrow."]}, "run_times": {"this_property": ["The learned potential PET-OMat, first guess at the structure, which DFT may not use (18 atoms): 13 s on 4 vCPUs (AMD EPYC).", "The learned potential PET-OMat, screening and relaxations of candidate slabs, 5 runs: from 11 s (at most 96 atoms) to 8.3 min (at most 96 atoms, 11 faces) on 16 vCPUs (AMD EPYC), summing to 20 min.", "r²SCAN relaxation in a fixed cell, 8 runs (spin-polarised, cell with vacuum): from 84 s (72 atoms, 6 k-points, 8 steps) to 6.9 min (180 atoms, 6 k-points, 7 steps) on 16 vCPUs (AMD EPYC), summing to 23 min.", "r²SCAN single point, 14 runs (spin-polarised): from 11 s (18 atoms, 81 k-points) to 7.3 min (180 atoms, 12 k-points, cell with vacuum) on 16 vCPUs, summing to 27 min.", "r²SCAN single point (18 atoms, 72 k-points, spin-polarised): 14 s on 4 vCPUs (AMD EPYC).", "r²SCAN single point with band energies, 4 runs (spin-polarised, cell with vacuum): from 2.8 min (108 atoms, 9 k-points, bands at 17 k-points) to 24 min (180 atoms, 12 k-points, bands at 14 k-points) on 16 vCPUs, summing to 39 min.", "r²SCAN single point with band energies (18 atoms, 36 k-points, bands at 1 k-point, spin-polarised): 11 s on 4 vCPUs (AMD EPYC).", "HSE06 single point with band energies (18 atoms, 36 k-points, bands at 4 k-points, spin-polarised): 36 s on 16 vCPUs (AMD EPYC).", "HSE06 single point, 4 runs (4 k-points, spin-polarised, cell with vacuum): from 3.1 min (72 atoms) to 16 min (126 atoms) on 16 vCPUs (AMD EPYC), summing to 39 min.", "Together these used 40 vCPU-hours.", "These runs were for 4 cuts of its faces together."]}}